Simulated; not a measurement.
{"formula": "LiGa2SbO6", "space_group": "C2/c", "property": "spin–orbit splittings at the band edges", "method": {"name": "r²SCAN with spin–orbit coupling", "program": "dft", "known_error": "In our tests on 11 semiconductors with no atom heavier than tellurium, r²SCAN's split-off energies were typically 5% under the measured ones (in Carrier and Wei, arXiv:cond-mat/0403409), while its gaps are usually too narrow, and its spin splittings have had only one test against measurement (Sakano et al., arXiv:1205.3005)."}, "notes": ["The bands, and so the gap, were made self-consistent with spin–orbit coupling, with no atom moved.", "The crystal has an inversion, which with time reversal keeps every level twofold, so no band's spins are split.", "Coordinates of k are in the reciprocal axes of the conventional cell.", "The remaining notes are on the crystal's structure and ground state.", "The gap in r²SCAN is typically 20 to 30% too narrow, by our tests."], "values": {"r²SCAN_gap_without_the_coupling_eV": 2.71, "r²SCAN_gap_with_the_coupling_eV": 2.71, "valence_top_at": "near k = (0.83, 0, −0.21)", "conduction_bottom_at": "Γ", "valence_spin_splitting_meV": 0, "valence_spin_splitting_coefficient_α_eV_Å": 0, "conduction_spin_splitting_meV": 0, "conduction_spin_splitting_coefficient_α_eV_Å": 0}, "structure": {"cell": {"a": 9.571, "b": 8.987, "c": 5.2, "beta": 98.3}, "sites": [["Li", "4e", 0, 0.0854, 0.25], ["Ga", "8f", 0.1911, 0.4028, 0.2968], ["Sb", "4e", 0, 0.7405, 0.25], ["O", "8f", 0.109, 0.2549, 0.094], ["O", "8f", 0.1175, 0.1022, 0.627], ["O", "8f", 0.129, 0.4192, 0.6246]], "relaxed_in": "r²SCAN", "starting_structure": "a calculated one from the Alexandria database"}, "ground_state": {"method": "r²SCAN", "program": "dft", "energy_above_hull_meV_per_atom": 40, "magnetic_order": "none"}, "notes_on_the_results": {"notes": ["Without the coupling, neither edge is a threefold level that lies clear of the other bands, so no split-off energy is given."]}, "run_times": {"this_property": ["r²SCAN+SOC single point with band energies (20 atoms, 48 k-points, with a search for the band edges over many further k-points): 17 s on 16 vCPUs (Intel Xeon)."]}}